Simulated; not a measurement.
{"material": "amorphous SiO₂/largely crystalline HfO₂ with an oxide layer of 50% Nd and 50% Sc, at 3.6×10¹⁴ cations/cm²", "family": "thinner and thicker dipole layers between amorphous silica and largely crystalline hafnia", "design": {"dopant": "Sc", "codopant": "Nd", "share": 50, "cations": 4}, "added_cations_1e14_per_cm2": {"Nd": 1.81, "Sc": 1.81}, "method": "Learned potentials made this structure. NEP89 quenched the two films, and PET-MAD relaxed them, and then, with every mass set to 25 u, melted the middle of the stack at 5000 K, held it at 3200 K for 4.5 ps, cooled it to 1400 K in 9 ps and then to 100 K, and relaxed it. r²SCAN in our DFT code at 500 eV (PAW, Γ point, dipole correction) then relaxed it for up to 12 steps, towards 0.12 eV/Å. Atoms tagged 0 stayed where the potentials put them, and those tagged 2 moved as one body. The undoped stacks' and crystalline oxides' values were calculated beforehand in our DFT code, with the same PAW files. A threshold shift is the vacuum step of a blank, which is the same stack with a layer of HfO₂, less this stack's. The learned potential is poor for open 4f shells, so it melted La in place of Nd, and only the DFT relaxation tells the two apart. There Nd is trivalent, with its 4f electrons held in the core, so their levels are left out of the gap. The blank's layer has as many cations as this one. What HSE06 adds to the blank is taken from a blank with eight. No cell was tested for whether bonds still join the silica to the hafnia.", "check_against_measurements": "At this dose the method failed its check. With La, Al and Y, mean shifts from the blank were 0.165 V off, where predicting no shift gives 0.166, though the three came out in the measured order. From the stack with no layer, which wasn't the check's zero, they were 0.05 V off. The measured values were interpolated or scaled from other doses, and the other elements and quantities are unchecked at this one. No measured shift was compared for Nd. Measured with Sc alone, in other stacks: −0.05 V for a whole film of its oxide, with fixed charge taken out (Adachi et al., ECS Transactions 11(4), 157, 2007).", "limits": "There is no silicon channel, gate metal or fixed charge, and the layer was put at the interface by hand. The potentials have no explicit long-range electrostatics. PET-MAD's energies favour large dipoles more than r²SCAN's do, so it probably exaggerates differences between layers. The slab's free faces can set its gap. The melt's height is fixed by an assumed volume for each oxide, which the added thickness mostly repeats.", "note": "This is one small glass. Its step scatters from glass to glass by 0.6 to 1.2 V, depending on the layer, so only the mean of many is a prediction. A state's shares are as our DFT code divides it among the atoms, and another division would give other shares.", "caution": "Some of these results are doubtful; see the notes after them.", "zero_of_the_shifts": "The blank only adds HfO₂ to HfO₂, which should shift nothing, yet its vacuum step lies 0.21 ± 0.05 V from that of the stack with no layer, for an unknown cause. So the zero of these shifts is unsure by about that much, and those from the blank were mostly more negative than the measured ones.", "threshold_shift_of_all_cells_V": {"mean": -0.239, "standard_error": 0.07, "cells": 127, "mean_from_the_stack_with_no_layer": -0.028}, "r2SCAN": {"vacuum_step_hafnia_less_silica_eV": -1.295, "slab_gap_eV": 4.091, "highest_filled_state_shares": {"O": 0.94, "Si": 0.04, "Hf": 0.01, "Nd": 0.0, "Sc": 0.01}, "lowest_empty_state_shares": {"O": 0.4, "Si": 0.0, "Hf": 0.5, "Nd": 0.01, "Sc": 0.09}, "threshold_shift_V": -0.377, "largest_force_left_eV_per_angstrom": 0.108, "dopants": {"Nd": {"effective_coordination_number": 5.24, "oxygen_bond_angstrom": 2.391, "share_of_its_oxygens_on_Si": 0.45, "share_of_its_oxygens_on_Hf": 0.64}, "Sc": {"effective_coordination_number": 5.91, "oxygen_bond_angstrom": 2.17, "share_of_its_oxygens_on_Si": 0.23, "share_of_its_oxygens_on_Hf": 0.77}}, "Si_O_Si_bridges": 44, "oxygens_on_one_Si": 8, "O_O_bonds": 0}, "structure_from_the_learned_potentials": {"cell_angstrom": [10.5, 10.5, 28.0], "elements": "O Si O O O O O O O O O O O Si Si Si O O Si Si O O O O Si Si O Si Si O Si O Si O O O O Si O Si Si O O O Si O O O O O Si O O O O O O O Si O Si O Si O O Si Si Si Si O O O Hf O O Hf Hf O O O O O O O O O O O O Hf O O O Hf O Hf O O O O O O Hf O Hf O O Hf Hf Hf O O Hf O O O Hf Hf O O O O Hf O Hf Hf O Hf O Hf O Hf O O Hf Hf O O O Hf O O O Hf Nd Nd Sc O Sc O O O O O", "tags": "0110011100010000110011011111000110010011100000101001011000011110001100111112112222211121222111121121222111221121222211221121212211222112221112121111111111", "positions_angstrom": [[9.02, 7.674, 6.244], [1.51, 1.799, 11.821], [3.006, 7.28, 11.111], [6.569, 7.898, 8.854], [5.704, 0.952, 7.896], [3.474, 8.029, 13.688], [6.759, 1.475, 11.97], [2.209, 1.485, 10.342], [7.184, 9.766, 6.306], [5.627, 4.313, 5.678], [6.888, 3.154, 7.563], [0.583, 3.109, 11.834], [9.786, 10.264, 6.204], [10.114, 6.482, 6.582], [3.222, 9.884, 6.524], [6.782, 3.162, 5.934], [9.944, 5.931, 12.25], [3.454, 3.939, 14.839], [4.653, 4.762, 6.944], [9.652, 3.538, 6.219], [5.799, 6.3, 10.619], [0.562, 7.198, 10.278], [3.261, 10.345, 8.076], [5.529, 2.579, 9.97], [6.115, 5.637, 12.066], [2.006, 7.796, 9.941], [1.961, 9.423, 9.925], [9.946, 7.32, 11.384], [9.175, 4.836, 8.841], [6.327, 1.685, 5.444], [5.993, 0.391, 6.372], [7.015, 9.812, 10.512], [10.092, 10.011, 12.761], [0.166, 2.249, 6.077], [3.303, 5.57, 6.519], [8.97, 3.959, 13.176], [5.41, 5.811, 7.91], [2.508, 6.942, 6.936], [10.385, 8.47, 12.408], [5.942, 2.762, 11.534], [7.771, 8.718, 9.574], [2.224, 7.022, 8.529], [3.272, 8.268, 6.444], [9.987, 6.098, 8.174], [8.67, 9.215, 6.735], [1.891, 0.118, 5.903], [8.574, 7.747, 10.625], [4.352, 3.371, 7.78], [4.794, 2.936, 12.648], [10.084, 5.055, 5.772], [0.534, 0.724, 6.606], [9.605, 4.315, 10.294], [1.067, 7.062, 6.225], [9.768, 9.936, 14.331], [6.673, 4.174, 11.64], [8.748, 9.251, 8.356], [8.274, 3.358, 5.363], [9.363, 3.619, 7.802], [5.638, 2.512, 8.369], [2.568, 2.008, 13.021], [7.365, 10.496, 11.948], [4.625, 5.894, 12.762], [9.863, 4.241, 11.899], [4.597, 10.316, 5.804], [0.81, 0.624, 8.236], [6.348, 6.304, 9.11], [3.778, 2.686, 13.853], [3.203, 6.797, 12.653], [2.168, 0.381, 9.126], [7.698, 5.417, 9.105], [0.924, 0.376, 12.414], [2.101, 5.786, 13.241], [9.085, 10.14, 18.55], [0.054, 4.21, 15.272], [3.78, 9.245, 18.872], [2.032, 0.802, 22.205], [1.927, 10.082, 18.407], [7.397, 6.056, 18.857], [3.781, 7.201, 22.636], [3.781, 10.008, 22.577], [7.28, 10.01, 22.585], [7.283, 1.951, 22.635], [3.781, 4.759, 22.582], [0.206, 6.148, 18.622], [7.246, 3.554, 18.992], [1.58, 9.011, 16.745], [9.021, 4.805, 20.629], [7.646, 7.601, 15.229], [9.03, 7.527, 20.821], [9.03, 0.805, 22.207], [5.53, 10.053, 20.623], [5.62, 6.435, 17.006], [5.176, 1.319, 17.695], [7.363, 7.412, 17.354], [0.264, 8.877, 19.002], [2.031, 6.053, 22.209], [9.068, 8.866, 16.955], [4.108, 1.564, 14.997], [9.02, 10.054, 20.623], [7.429, 0.775, 18.686], [7.279, 4.761, 22.59], [5.53, 4.805, 20.628], [5.532, 0.804, 22.208], [1.978, 3.628, 16.89], [5.643, 10.029, 18.418], [7.774, 0.948, 15.967], [3.781, 1.949, 22.635], [0.282, 3.39, 21.109], [1.704, 5.211, 15.136], [0.257, 7.432, 16.996], [2.029, 4.801, 20.626], [7.282, 8.76, 18.985], [3.783, 8.639, 21.106], [2.032, 2.274, 20.817], [5.531, 7.526, 20.823], [2.029, 10.05, 20.622], [3.865, 2.643, 16.814], [8.997, 4.846, 18.481], [0.279, 10.009, 22.574], [0.282, 7.201, 22.635], [0.051, 0.885, 18.081], [2.085, 6.203, 16.908], [0.282, 8.638, 21.105], [0.256, 6.783, 15.091], [7.281, 3.394, 21.112], [7.097, 2.248, 17.319], [7.283, 7.203, 22.637], [3.782, 3.39, 21.109], [6.176, 9.16, 16.647], [0.252, 2.51, 16.725], [0.283, 1.95, 22.634], [9.03, 6.055, 22.212], [5.534, 2.277, 20.823], [3.76, 3.947, 18.765], [7.949, 9.661, 15.162], [5.532, 6.054, 22.213], [9.031, 2.278, 20.821], [0.28, 4.759, 22.58], [5.681, 3.635, 16.795], [1.859, 4.891, 18.512], [0.764, 1.437, 15.243], [2.031, 7.524, 20.819], [8.886, 3.27, 17.09], [7.281, 8.644, 21.109], [5.437, 7.2, 14.78], [2.179, 10.396, 14.874], [5.707, 4.931, 18.458], [0.312, 3.609, 18.91], [9.083, 5.63, 14.423], [8.972, 0.197, 11.855], [8.924, 6.091, 16.815], [2.615, 1.053, 17.28], [7.013, 9.721, 13.329], [7.074, 6.188, 13.225]]}, "structure_after_r2SCAN": {"cell_angstrom": [10.5, 10.5, 28.0], "elements": "O Si O O O O O O O O O O O Si Si Si O O Si Si O O O O Si Si O Si Si O Si O Si O O O O Si O Si Si O O O Si O O O O O Si O O O O O O O Si O Si O Si O O Si Si Si Si O O O Hf O O Hf Hf O O O O O O O O O O O O Hf O O O Hf O Hf O O O O O O Hf O Hf O O Hf Hf Hf O O Hf O O O Hf Hf O O O O Hf O Hf Hf O Hf O Hf O Hf O O Hf Hf O O O Hf O O O Hf Nd Nd Sc O Sc O O O O O", "tags": "0110011100010000110011011111000110010011100000101001011000011110001100111112112222211121222111121121222111221121222211221121212211222112221112121111111111", "positions_angstrom": [[9.02, 7.674, 6.244], [1.604, 1.867, 11.74], [3.134, 7.41, 11.067], [6.569, 7.898, 8.854], [5.704, 0.952, 7.896], [3.602, 8.199, 13.626], [7.142, 1.625, 11.804], [2.267, 1.546, 10.255], [7.184, 9.766, 6.306], [5.627, 4.313, 5.678], [6.888, 3.154, 7.563], [0.563, 3.081, 11.8], [9.786, 10.264, 6.204], [10.114, 6.482, 6.582], [3.222, 9.884, 6.524], [6.782, 3.162, 5.934], [10.025, 5.921, 12.238], [3.682, 3.951, 14.706], [4.653, 4.762, 6.944], [9.652, 3.538, 6.219], [5.728, 6.306, 10.576], [0.654, 7.103, 10.278], [3.261, 10.345, 8.076], [5.612, 2.626, 9.96], [6.198, 5.73, 12.008], [2.045, 7.81, 9.932], [1.92, 9.435, 9.916], [10.018, 7.292, 11.348], [9.175, 4.836, 8.841], [6.327, 1.685, 5.444], [5.993, 0.391, 6.372], [7.115, 9.817, 10.53], [10.344, 10.018, 12.635], [0.166, 2.249, 6.077], [3.303, 5.57, 6.519], [8.994, 3.993, 13.198], [5.41, 5.811, 7.91], [2.508, 6.942, 6.936], [10.544, 8.467, 12.303], [6.183, 2.841, 11.46], [7.8, 8.694, 9.57], [2.224, 7.022, 8.529], [3.272, 8.268, 6.444], [9.987, 6.098, 8.174], [8.67, 9.215, 6.735], [1.891, 0.118, 5.903], [8.642, 7.717, 10.592], [4.352, 3.371, 7.78], [5.078, 2.925, 12.602], [10.084, 5.055, 5.772], [0.534, 0.724, 6.606], [9.594, 4.323, 10.299], [1.067, 7.062, 6.225], [10.063, 9.983, 14.208], [6.819, 4.297, 11.575], [8.748, 9.251, 8.356], [8.274, 3.358, 5.363], [9.363, 3.619, 7.802], [5.638, 2.512, 8.369], [2.726, 2.222, 12.812], [7.607, 10.596, 11.869], [4.761, 6.042, 12.794], [9.871, 4.239, 11.901], [4.597, 10.316, 5.804], [0.81, 0.624, 8.236], [6.348, 6.304, 9.11], [3.96, 2.716, 13.696], [3.344, 6.943, 12.607], [2.168, 0.381, 9.126], [7.698, 5.417, 9.105], [1.186, 0.384, 12.343], [2.26, 5.883, 13.115], [9.286, 10.292, 18.231], [0.289, 4.287, 15.108], [4.032, 9.278, 18.631], [2.268, 0.87, 21.939], [2.154, 10.144, 18.18], [7.609, 6.108, 18.603], [4.018, 7.268, 22.371], [4.017, 10.075, 22.312], [7.516, 10.077, 22.319], [7.519, 2.019, 22.37], [4.018, 4.826, 22.317], [0.438, 6.18, 18.402], [7.469, 3.623, 18.749], [1.862, 9.059, 16.508], [9.258, 4.873, 20.363], [8.01, 7.688, 14.988], [9.267, 7.594, 20.555], [9.267, 0.872, 21.942], [5.766, 10.121, 20.358], [5.902, 6.493, 16.645], [5.47, 1.289, 17.319], [7.622, 7.446, 17.112], [0.488, 8.944, 18.732], [2.268, 6.12, 21.944], [9.354, 8.836, 16.773], [4.259, 1.529, 14.768], [9.257, 10.121, 20.357], [7.576, 0.868, 18.666], [7.516, 4.828, 22.325], [5.767, 4.872, 20.362], [5.769, 0.871, 21.943], [2.186, 3.624, 16.691], [5.881, 10.066, 18.19], [8.497, 0.789, 16.304], [4.018, 2.016, 22.369], [0.519, 3.457, 20.843], [1.943, 5.262, 14.984], [0.539, 7.506, 16.837], [2.266, 4.868, 20.361], [7.518, 8.823, 18.704], [4.02, 8.706, 20.84], [2.269, 2.342, 20.552], [5.768, 7.593, 20.558], [2.265, 10.117, 20.356], [4.097, 2.67, 16.593], [9.237, 4.897, 18.238], [0.516, 10.076, 22.309], [0.519, 7.268, 22.369], [0.382, 0.949, 17.919], [2.372, 6.244, 16.742], [0.518, 8.705, 20.839], [0.516, 6.844, 14.947], [7.518, 3.462, 20.846], [7.356, 2.274, 17.229], [7.519, 7.27, 22.372], [4.019, 3.457, 20.843], [6.467, 9.222, 16.359], [0.431, 2.543, 16.483], [0.52, 2.017, 22.368], [9.267, 6.122, 21.946], [5.77, 2.344, 20.557], [4.007, 3.963, 18.511], [8.298, 9.699, 15.071], [5.769, 6.121, 21.947], [9.268, 2.345, 20.555], [0.517, 4.826, 22.314], [5.934, 3.642, 16.589], [2.09, 4.906, 18.278], [0.989, 1.521, 15.012], [2.268, 7.591, 20.554], [9.072, 3.356, 16.844], [7.518, 8.711, 20.843], [5.743, 7.49, 14.537], [2.422, 10.421, 14.733], [5.922, 4.998, 18.159], [0.51, 3.662, 18.672], [9.304, 5.709, 14.407], [9.221, 0.187, 11.718], [9.155, 6.117, 16.582], [2.912, 1.05, 17.033], [7.234, 9.924, 13.304], [7.203, 6.392, 13.049]]}, "notes_on_the_results": {"known_limit": "Where our DFT code holds a lanthanide's 4f shell in the core, it uses pslibrary's PAW files with an added f projector. That projector was set by agreement with VASP, so a repeat in VASP isn't wholly independent. "}, "run_times": ["melt and quench of 2 cells with the learned potential PET-MAD, 64 runs (154 atoms): 2,997 to 4,966 s each on 4 vCPUs (AMD EPYC, Intel Xeon).", "r²SCAN relaxation in our DFT code, 128 runs (154 atoms): 98 to 805 s each on 16 vCPUs (AMD EPYC, Intel Xeon).", "HSE06 single point in our DFT code, 4 runs (154 atoms): 372 to 585 s each on 16 vCPUs (AMD EPYC)."]}